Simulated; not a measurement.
{"material": "amorphous Al₇₃Ge₂₇ oxide", "nominal_atomic_percent": {"Al": 27.7, "Ge": 10.25, "O": 62.05}, "how_its_cells_were_made": "The learned potential PET-MAD-S 1.6 cooled 6 melts of about 101 atoms (starting temperature 3200 to 3800 K) at 71 to 84 K/ps, with its pressure corrected to DFT's, to 45% of their starting temperature, and then to 300 K in a few ps. VASP, in r²SCAN+rVV10 without spin, then relaxed each glass's atoms and volume at 0 K. Springs kept the hot anions from pairing. So fast a quench leaves more disorder than a real glass has, and the composition may really crystallise or unmix.", "cell": "Number 5 of 6. One cell's values scatter about the glass's.", "atoms_in_the_cell": {"Al": 28, "Ge": 11, "O": 64}, "structure": {"method": "A learned potential's quench, last relaxed in r²SCAN+rVV10 by our DFT code.", "cubic_cell_side_angstrom": 10.71, "positions_angstrom": {"Al": [[4.54, 3.54, 8.31], [8.64, 6.86, 2.43], [6.84, 2.88, 4.27], [9.69, 3.03, 9.7], [6.06, 6.25, 8.04], [7.86, 6.16, 5.05], [6.25, 8.41, 3.37], [1.03, 8.43, 1.83], [5.42, 4.86, 5.67], [0.15, 8.11, 7.62], [9.1, 5.46, 8.21], [5.85, 3.14, 0.66], [8.07, 5.37, 0.04], [7.26, 0.66, 9.96], [6.64, 0.14, 5.12], [4.15, 8.58, 1.51], [2.78, 0.58, 2.72], [5.7, 8.59, 6.41], [5.44, 0.85, 7.88], [0.06, 0.48, 2.91], [2.9, 1.54, 6.11], [2.58, 9.21, 7.45], [9.46, 3.98, 3.54], [1.86, 8.37, 9.99], [2.87, 5.27, 10.16], [8.43, 2.25, 1.26], [5.62, 0.54, 2.24], [10.54, 6.65, 10.31]], "Ge": [[10.51, 4.86, 5.92], [8.41, 9.76, 1.48], [3.35, 6.68, 6.91], [9.7, 10.47, 5.73], [5.35, 5.88, 1.64], [1.55, 5.45, 3.46], [3.91, 3.05, 3.41], [1.39, 3.42, 8.02], [5.15, 8.95, 9.44], [0.97, 3.2, 1.39], [8.25, 2.07, 7.21]], "O": [[9.06, 5.86, 6.39], [3.96, 8.32, 6.54], [1.32, 1.63, 2.13], [0.43, 4.15, 2.85], [6.12, 8.16, 8.21], [6.99, 4.63, 4.82], [8.68, 1.67, 10.23], [9.69, 4.86, 9.81], [9.37, 8.55, 2.3], [0.27, 8.3, 0.24], [5.01, 3.18, 9.91], [9.17, 5.69, 3.69], [5.52, 10.7, 9.45], [5.39, 8.44, 0.32], [6.79, 9.74, 2.3], [5.92, 10.41, 6.72], [8.19, 2.91, 2.99], [8.86, 3.48, 8.01], [5.03, 3.33, 4.71], [1.77, 7.42, 7.08], [6.57, 1.44, 0.96], [2.88, 4.19, 8.65], [3.43, 8.96, 9.07], [9.91, 7.06, 8.65], [7.52, 3.76, 0.51], [1.63, 6.5, 9.91], [1.11, 9.21, 8.59], [1.79, 2.82, 6.47], [6.99, 1.55, 8.37], [9.83, 3.48, 5.17], [3.03, 1.62, 4.27], [7.28, 1.96, 5.76], [4.91, 7.36, 2.65], [2.66, 10.67, 6.61], [10.66, 0.66, 4.6], [0.6, 2.53, 9.23], [4.27, 2.04, 7.34], [6.16, 1.21, 3.76], [10.27, 8.92, 6.24], [2.12, 4.08, 0.55], [9.25, 0.58, 1.97], [8.2, 10.13, 4.96], [10.04, 3.05, 0.88], [4.17, 10.16, 2.34], [4.25, 6.32, 8.41], [9.45, 0.82, 7.16], [5.7, 4.49, 7.38], [4.12, 1.88, 2.07], [5.38, 4.14, 2.12], [1.36, 6.92, 2.65], [5.73, 9.25, 4.73], [4.21, 5.93, 0.37], [9.39, 6.27, 0.94], [1.35, 10.0, 2.67], [7.94, 9.84, 10.55], [7.48, 7.32, 3.76], [0.35, 4.81, 7.58], [3.01, 4.54, 3.18], [7.47, 5.82, 9.06], [7.04, 6.28, 1.32], [1.08, 5.68, 5.11], [6.41, 6.76, 6.22], [3.82, 5.61, 5.64], [2.59, 8.55, 0.89]]}}, "density": {"method": "The volume that VASP's r²SCAN+rVV10 gave after the learned potential's quench.", "known_error": "It was 4% from the measured density (root mean square) in 45 oxide glasses and dense films.", "g_per_cm3": 3.49}, "thermal_conductivity": {"method": "Calculated by the harmonic theory of Allen and Feldman, in r²SCAN+rVV10 without spin, by our plane-wave PAW DFT code. That relaxed the cell's atoms again at its volume, to 0.003 eV/Å, and found its force constants by perturbation theory, at 500 eV and Γ. They were interpolated to 4×4×4 wavevectors, with the long-ranged forces of the Born charges. A mode's diffusivity sums its couplings to the others by the heat flux, and we gave that sum's delta function a Gaussian's standard deviation of 1.4 meV, which is four spacings of the lower half of the modes. The modes have Bose–Einstein statistics, and the structure is frozen at every temperature. Anharmonicity, the long free paths of sound waves, any electrons' heat and a film's interfaces are left out.", "known_error": "It usually reads low, and it failed its check on films. For about 55 bulk oxide glasses at room temperature, it gave a median 0.8 of the measured value, and 0.65 to 1.1 for eight in ten. About a quarter of those were measured as diffusivities, which we multiplied by our own heat capacities. For 19 oxide and nitride films the median was 0.8 too, but that range was 0.5 to 1.6, and it predicted the changes between one laboratory's films no better than assuming none. In–Zn and In–Ga–Zn oxides read 0.45 to 0.75, and no oxide of Hf or Zr could be checked. Other temperatures are nearly unchecked, and the cold values can be much lower still, as Si₃N₄'s was at 100 K.", "at_300_k_w_per_m_k": 1.07, "along_x_y_and_z_at_300_k_w_per_m_k": [1.01, 1.1, 1.09], "by_temperature_w_per_m_k": {"100 K": 0.453, "150 K": 0.681, "200 K": 0.851, "250 K": 0.975, "300 K": 1.07, "400 K": 1.18, "500 K": 1.25, "600 K": 1.29}}, "dielectric_response": {"method": "Perturbation theory in r²SCAN+rVV10 by our DFT code, on a shifted 2×2×2 mesh, with the ions' part from the harmonic modes at Γ. One soft mode can dominate that part in a cell.", "known_error": "These weren't themselves checked against measurements. In 356 oxide cells both constants were a median 2% above those of a method in VASP, whose static constant erred by about 25% against measured oxides. That one was 1.6 to 1.8 times too high for five of nine films with much La or Zr, and only 0.4 to 0.6 of the four highest measured constants, those of Nb₂O₅, SrTa₂O₆, LaLuO₃ and a bismuth borate.", "electronic_dielectric_constant": 2.81, "static_dielectric_constant": 8.08, "mean_born_charges_e": {"Al": 2.81, "Ge": 3.25, "O": -1.79}}, "run_times": ["r²SCAN+rVV10 relaxation, perturbation theory with a field and Allen–Feldman sums in our DFT code (103 atoms): 469 s on 16 vCPUs (AMD EPYC)."]}